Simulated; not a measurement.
{"formula": "Sc4HfZr", "space_group": "C2/c", "property": "magnetic moments under pressure", "method": {"name": "r²SCAN, from cells of slightly less and more volume with the shape and atoms relaxed, at 0 K", "program": "dft", "known_error": "In our tests of r²SCAN on three strongly magnetic metals, the net moment's fall with pressure was within 12% of the measured one in two of them, but three times too small in YFe₂, and in 29 crystals whose d ln m/d ln V was 1 or more, another meta-GGA found no magnetic order in half, and typically differed by a factor of two in the rest."}, "notes": ["The values leave out spin–orbit coupling.", "The remaining notes are on the crystal's structure and ground state.", "r²SCAN can give a metal moments that are too large, or that the real one lacks, and can choose the wrong order."], "structure": {"cell": {"a": 6.443, "b": 17.833, "c": 5.993, "beta": 122.55}, "sites": [["Sc", "8f", 0.2503, 0.0524, 0.2499], ["Sc", "8f", 0.2495, 0.3741, 0.2477], ["Hf", "4e", 0, 0.7214, 0.25], ["Zr", "4e", 0, 0.2204, 0.25]], "relaxed_in": "r²SCAN", "starting_structure": "a calculated one from the Alexandria database"}, "values": {"log_moment_slope_with_log_volume": 0.15, "hydrostatic_bulk_modulus_GPa": 67.1}, "ground_state": {"method": "r²SCAN", "program": "dft", "energy_above_hull_meV_per_atom": 32, "magnetic_order": "ferromagnetic"}, "notes_on_the_results": {"notes": ["With 2% less and more volume (steps of 0.02 in ln V), and the shape and atoms relaxed, in the same magnetic order, the pressure changes by +1.38 and −1.30 GPa, which is a bulk modulus of 67.1 GPa. Each 1% of volume changes a by 0.31%, b by 0.37% and c by 0.32%, and the angles too.", "The integral of the spin density's size, which is 0.32 μB per atom, changes by −0.40% when squeezed and by +0.22% when stretched, so d ln m/d ln V is 0.15. The net moment changes by +0.015 and −0.023 μB per formula unit."]}, "run_times": {"this_property": ["r²SCAN relaxation in a fixed cell, 7 runs (12 atoms, 300 k-points, spin-polarised): from 63 s to 3.1 min (both of those: 3 steps) on 16 vCPUs, summing to 15 min."]}}